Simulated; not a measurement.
{"formula": "CdSb", "space_group": "Pbca", "property": "relaxed structure and ground state", "method": {"name": "MS2", "program": "VASP 6.6.1", "in_general": "The crystal is relaxed with density functional theory in VASP, a plane-wave PAW code, using MS2, a meta-GGA functional, with spin. DFT starts from a learned potential's guess (PET-MAD or PET-OMat) where that lies near the starting structure, and from the starting structure too where the guess goes far. A few collinear magnetic orders are tried wherever a moment survives, and the relaxation keeps the starting symmetry unless such an order lowers it. All this is at 0 K, for perfectly ordered crystals, without zero-point energy, spin–orbit coupling, a Hubbard U or long-range dispersion forces. VASP gives the energies, forces and stresses, and our own optimiser moves the atoms and the cell, with the stress corrected for the finite cutoff. In our tests, runs on one structure settled in states up to 0.17 eV per atom apart, and volumes were up to 8% too small."}, "caution": "Some of these results are doubtful; see the notes after them.", "values": {"volume_Å3_per_atom": 28.34, "density_g_per_cm3": 6.86, "formation_energy_eV_per_atom": -0.013, "band_gap_eV": 0.09, "least_direct_gap_eV": 0.37, "magnetic_order": "none"}, "structure": {"cell": {"a": 6.434, "b": 8.23, "c": 8.562}, "sites": [["Cd", "8c", 0.0449, 0.1174, 0.1346], ["Sb", "8c", 0.1405, 0.5764, 0.8969]], "relaxed_in": "MS2", "starting_structure": "a measured one from the Crystallography Open Database", "before_relaxation": {"space_group": "Pbca", "cell": {"a": 6.471, "b": 8.253, "c": 8.526}, "sites": [["Cd", "8c", 0.044, 0.119, 0.128], ["Sb", "8c", 0.136, 0.572, 0.892]]}}, "measured": ["Measured at an unlisted temperature: a = 6.471 Å, b = 8.253 Å and c = 8.526 Å (Wyckoff, Crystal Structures, volume 1, 1963; COD 9008881). The relaxed volume is 0.4% smaller. In the measured cell, the relaxed fractional coordinates put every atom within 0.07 Å of its measured place."], "notes_on_the_results": {"notes": ["Relaxed CdSb: space group Pbca, 16 atoms in the primitive cell, 28.34 Å³ per atom, 6.86 g/cm³", "Neighbours: Cd has 4 Sb at 2.80 to 3.06 Å and 1 Cd at 3.06 Å. Sb has 4 Cd at 2.80 to 3.06 Å and 1 Sb at 2.82 Å.", "Formation energy: −0.013 eV per atom, from hcp Cd (space group P6_3/mmc) and rhombohedral Sb (space group R-3m).", "Magnetism: no moments survive from a start with parallel spins.", "Band gap (MS2): 0.09 eV, indirect, from a point near k = (0.45, 0.01, 0) to a point near k = (0.27, 0.23, 0.13). At their nearest, the two edges' k-points lie 0.26 Å⁻¹ apart. The least direct gap is 0.37 eV, at a point near k = (0.48, 0, 0). Here k is in the reciprocal axes of the conventional cell.", "With the PAW file Sb_sv_GW, MS2's forces can be rough on this run's grid, so the atoms' positions and the cell may be slightly off, and with them the gap and its edges' k-points."], "on_the_method": {"caveats": ["With the PAW file Sb_sv_GW, MS2's forces can be rough on this run's grid, so the atoms' positions and the cell may be slightly off, and with them the gap and its edges' k-points."]}}, "run_times": {"this_calculation": ["VASP, MS2 single point (16 atoms, 3×3×3 k-mesh, spin-polarised, light settings): 25 min on 4 vCPUs (Intel Xeon).", "VASP, MS2 single point, 2 runs (16 atoms): 4.4 min (54 k-points) and 8.8 min (64 k-points) on 16 vCPUs.", "The learned potential PET-OMat, finite-difference Hessian to precondition DFT's relaxation (16 atoms): 15 s on 4 vCPUs (AMD EPYC).", "VASP, MS2 relaxation (16 atoms, 24 k-points, 5 steps): 14 min on 16 vCPUs (AMD EPYC).", "VASP, MS2 single point with band energies (16 atoms, 54 k-points, bands at 174 k-points): 51 min on 16 vCPUs (AMD EPYC).", "Together these used 22 vCPU-hours."]}}